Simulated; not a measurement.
{"formula": "BaNi3As2", "space_group": "C2/m", "property": "electric field gradients and quadrupole couplings", "method": {"name": "r²SCAN", "program": "our DFT code", "known_error": "In our tests on 74 crystals, 83 quadrupole couplings of various elements lay typically 10% from the measured ones, and within 25% four times in five, though small ones can be far off."}, "notes": ["The gradients are for atoms at rest. Vzz is the tensor's principal value of largest size. A coupling is the size of eQVzz/h, for the isotope's tabulated quadrupole moment Q (Stone, IAEA, INDC(NDS)-0833, 2021). A site's number counts its element's sites in the structure's order."], "caution": "Some of these results are doubtful; see the notes after them.", "values": {"sites": {"Ba": {"Vzz_1e21_V_per_m2": -8.77, "asymmetry": 0.35, "isotope": "137Ba", "quadrupole_coupling_size_MHz": 50.0, "highest_NQR_line_MHz": 25.5}, "Ni1": {"Vzz_1e21_V_per_m2": 2.74, "asymmetry": 0.64, "isotope": "61Ni", "quadrupole_coupling_size_MHz": 10.7, "highest_NQR_line_MHz": 5.72}, "Ni2": {"Vzz_1e21_V_per_m2": 1.49, "asymmetry": 0.72, "isotope": "61Ni", "quadrupole_coupling_size_MHz": 5.82, "highest_NQR_line_MHz": 3.15}, "Ni3": {"Vzz_1e21_V_per_m2": -1.5, "asymmetry": 0.99, "isotope": "61Ni", "quadrupole_coupling_size_MHz": 5.89, "highest_NQR_line_MHz": 3.39}, "As1": {"Vzz_1e21_V_per_m2": 3.74, "asymmetry": 0.73, "Vzz_axis": "along b", "isotope": "75As", "quadrupole_coupling_size_MHz": 28.1, "highest_NQR_line_MHz": 15.2}, "As2": {"Vzz_1e21_V_per_m2": 8.34, "asymmetry": 0.42, "Vzz_axis": "at 61° to its shortest bond (to Ni)", "isotope": "75As", "quadrupole_coupling_size_MHz": 62.7, "highest_NQR_line_MHz": 32.3}}}, "structure": {"cell": {"a": 15.201, "b": 3.904, "c": 7.89, "beta": 112.95}, "sites": [["Ba", "4i", 0.1425, 0, 0.0573], ["Ni", "4i", 0.0459, 0, 0.4042], ["Ni", "4i", 0.3111, 0, 0.5443], ["Ni", "4i", 0.4132, 0, 0.3677], ["As", "4i", 0.1889, 0, 0.6574], ["As", "4i", 0.4715, 0, 0.7561]], "relaxed_in": "r²SCAN", "starting_structure": "a calculated one from the Alexandria database"}, "ground_state": {"method": "r²SCAN", "program": "our DFT code", "energy_above_hull_meV_per_atom": 53, "magnetic_order": "none"}, "notes_on_the_results": {"notes": ["By Löwdin's projections, As1's p orbital along the axis of Vzz holds 1.28 electrons, and the two across it 1.29 each on average; As2's p orbital along the axis of Vzz holds 1.23 electrons, and the two across it 1.32 each on average. These counts move charge from anions to cations, so they compare only between sites with like neighbours, and to about 0.03 electron. In our tests an imbalance of under 0.2 electron followed the gradient poorly.", "The gradient at Ni1, Ni2 and Ni3 is less sure than the known error says. In our repeats of gradients over 0.3 × 10²¹ V/m² that passed our other checks, our DFT code's and VASP's sizes differed by over a quarter at 17 of 48 sites of Ni and 12 of 44 of Ir, against 4% of all others.", "At Ba, Ni1, Ni2 and Ni3, a coarser mesh of k-points may change the gradient by up to a quarter, or by 0.04 × 10²¹ V/m² where it is small.", "Where the asymmetry is near 1, Vzz's sign and axis say little."]}, "run_times": {"this_property": ["Our DFT code, r²SCAN single point with electric field gradients, 2 runs (12 atoms): 25 s (480 k-points) and 40 s (864 k-points) on 16 vCPUs (AMD EPYC).", "Our DFT code, r²SCAN single point (12 atoms, 480 k-points): 39 s on 16 vCPUs (AMD EPYC).", "Together these used 28 vCPU-minutes."]}}